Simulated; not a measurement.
{"formula": "Ag5SbS4", "space_group": "Cmc2_1", "property": "Bader charges", "method": {"name": "r²SCAN, with Bader's analysis of the density", "program": "our DFT code", "known_error": "In our tests on over 100 crystals, our DFT code's and VASP's mean charges of an element differed by 0.01 e in the median, and by about 0.3 e at most, in perchlorates, where our DFT code's match a calculation with all the electrons."}, "notes": ["A Bader charge is not an oxidation state: in a salt it's usually smaller, and in an alloy it also counts how the atoms share the space.", "Our own script averages the atoms' charges, and gives any maximum of the density on a bond between two like atoms of a non-metal or metalloid to those atoms.", "The values leave out spin–orbit coupling.", "The remaining notes are on the crystal's structure and ground state.", "r²SCAN puts Cu's and Ag's filled d levels too high, so such a compound's gap is typically 0.6 to 1.1 eV too narrow, and can close."], "values": {"mean_charges_e": {"Ag": 0.39, "Sb": 1.18, "S": -0.78}, "mean_basin_volumes_Å3": {"Ag": 19.5, "Sb": 24.4, "S": 22.6}}, "structure": {"cell": {"a": 7.79, "b": 12.387, "c": 8.811}, "sites": [["Ag", "4a", 0, 0.1426, 0], ["Ag", "8b", 0.1927, 0.0592, 0.3485], ["Ag", "8b", 0.1845, 0.3776, 0.161], ["Sb", "4a", 0, 0.3267, 0.5645], ["S", "4a", 0, 0.0254, 0.6522], ["S", "4a", 0, 0.4843, 0.9713], ["S", "8b", 0.2318, 0.2659, 0.3974]], "relaxed_in": "r²SCAN", "starting_structure": "a measured one from the Crystallography Open Database"}, "ground_state": {"method": "r²SCAN", "program": "our DFT code", "energy_above_hull_meV_per_atom": 8, "magnetic_order": "none"}, "run_times": {"this_property": ["Our DFT code, r²SCAN single point with Bader charges (20 atoms, 96 k-points): 65 s on 4 vCPUs (AMD EPYC)."]}}